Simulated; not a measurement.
{"formula": "MgCrO4·5H2O", "space_group": "P-1", "property": "infrared spectrum", "method": {"name": "r²SCAN+rVV10, from the harmonic vibrations at Γ and the Born charges, with the response to a field in r²SCAN", "program": "dft", "known_error": "In our tests of r²SCAN on 200 measured infrared and Raman lines of 41 crystals, half of the frequencies were within 1.6% and nine in ten within 7%, soft ones worst, but no intensity was compared with a measurement."}, "notes": ["By symmetry, the optical modes are 60Ag, seen in Raman spectra alone; and 63Au, seen in infrared spectra alone.", "Only a few kinds of bond are examined in naming a mode's motion, so it may also stretch others.", "The lines are at their harmonic, transverse frequencies. Stability away from Γ wasn't calculated. Intensities are areas, averaged over directions and for a mole of the formula as it's written. A relative one has the largest as 100, and is null where symmetry forbids the line. Only the main shares of the kinetic energy are given.", "Harmonic stretches of bonds to H lie several per cent above the real ones.", "The remaining notes are on the crystal's structure and ground state.", "In a chromate or an alkali metal's vanadate, the gap in r²SCAN+rVV10 can be too wide, as four were by 15 to 23% in our tests."], "caution": "Some of these results are doubtful; see the notes after them.", "structure": {"cell": {"a": 6.11, "b": 6.273, "c": 10.49, "alpha": 76.34, "beta": 82.02, "gamma": 71}, "sites": [["Mg", "1a", 0, 0, 0], ["Mg", "1g", 0, 0.5, 0.5], ["Cr", "2i", 0.3567, 0.0278, 0.7102], ["O", "2i", 0.0316, 0.2309, 0.4176], ["O", "2i", 0.1507, 0.1919, 0.0713], ["O", "2i", 0.1753, 0.7021, 0.1235], ["O", "2i", 0.1756, 0.2865, 0.6643], ["O", "2i", 0.2775, 0.9189, 0.8611], ["O", "2i", 0.3034, 0.5393, 0.4042], ["O", "2i", 0.3461, 0.4524, 0.8669], ["O", "2i", 0.3572, 0.8589, 0.614], ["O", "2i", 0.3804, 0.9514, 0.2934], ["H", "2i", 0.1038, 0.8147, 0.5907], ["H", "2i", 0.1072, 0.6607, 0.2113], ["H", "2i", 0.1669, 0.1252, 0.3793], ["H", "2i", 0.2251, 0.2948, 0.0091], ["H", "2i", 0.2503, 0.1125, 0.1441], ["H", "2i", 0.2698, 0.4432, 0.7939], ["H", "2i", 0.3434, 0.6552, 0.1312], ["H", "2i", 0.2945, 0.6155, 0.8715], ["H", "2i", 0.3441, 0.682, 0.3698], ["H", "2i", 0.4413, 0.4075, 0.3962]], "relaxed_in": "r²SCAN+rVV10", "starting_structure": "a measured one from the Crystallography Open Database"}, "values": {"infrared_active_lines": 63, "strongest_line_cm-1": 3439, "its_intensity_km_per_mol": 2524, "total_intensity_km_per_mol": 20090, "highest_polar_longitudinal_frequency_cm-1": 3672, "lines": [{"frequency_cm-1": 63, "symmetry": "Ag", "relative_intensity": null, "raman_active": true, "kinetic_energy": "O 77%, Cr 18%"}, {"frequency_cm-1": 71, "symmetry": "Au", "relative_intensity": 0, "raman_active": false, "kinetic_energy": "O 79%"}, {"frequency_cm-1": 91, "symmetry": "Ag", "relative_intensity": null, "raman_active": true, "kinetic_energy": "O 77%, Cr 20%"}, {"frequency_cm-1": 95, "symmetry": "Ag", "relative_intensity": null, "raman_active": true, "kinetic_energy": "O 76%, Cr 20%"}, {"frequency_cm-1": 103, "symmetry": "Au", "relative_intensity": 0, "raman_active": false, "kinetic_energy": "O 81%", "motion": "shifts H₂O groups"}, {"frequency_cm-1": 107, "symmetry": "Ag", "relative_intensity": null, "raman_active": true, "kinetic_energy": "O 85%", "motion": "shifts H₂O groups"}, {"frequency_cm-1": 109, "symmetry": "Au", "relative_intensity": 1, "raman_active": false, "kinetic_energy": "O 89%", "motion": "shifts H₂O groups"}, {"frequency_cm-1": 121, "symmetry": "Ag", "relative_intensity": null, "raman_active": true, "kinetic_energy": "O 83%", "motion": "shifts H₂O groups"}, {"frequency_cm-1": 122, "symmetry": "Au", "relative_intensity": 0, "raman_active": false, "kinetic_energy": "O 79%", "motion": "shifts H₂O groups"}, {"frequency_cm-1": 125, "symmetry": "Au", "relative_intensity": 0, "raman_active": false, "kinetic_energy": "O 89%", "motion": "shifts H₂O groups"}, {"frequency_cm-1": 134, "symmetry": "Ag", "relative_intensity": null, "raman_active": true, "kinetic_energy": "O 88%", "motion": "shifts H₂O groups"}, {"frequency_cm-1": 144, "symmetry": "Au", "relative_intensity": 1, "raman_active": false, "kinetic_energy": "O 87%"}, {"frequency_cm-1": 145, "symmetry": "Ag", "relative_intensity": null, "raman_active": true, "kinetic_energy": "O 77%, Cr 17%", "motion": "shifts H₂O groups"}, {"frequency_cm-1": 152, "symmetry": "Ag", "relative_intensity": null, "raman_active": true, "kinetic_energy": "O 86%"}, {"frequency_cm-1": 162, "symmetry": "Au", "relative_intensity": 1, "raman_active": false, "kinetic_energy": "O 87%", "motion": "shifts H₂O groups"}, {"frequency_cm-1": 164, "symmetry": "Ag", "relative_intensity": null, "raman_active": true, "kinetic_energy": "O 86%", "motion": "shifts H₂O groups"}, {"frequency_cm-1": 169, "symmetry": "Ag", "relative_intensity": null, "raman_active": true, "kinetic_energy": "O 94%"}, {"frequency_cm-1": 171, "symmetry": "Au", "relative_intensity": 1, "raman_active": false, "kinetic_energy": "O 70%, Mg 18%"}, {"frequency_cm-1": 173, "symmetry": "Au", "relative_intensity": 0, "raman_active": false, "kinetic_energy": "O 84%", "motion": "shifts H₂O groups"}, {"frequency_cm-1": 177, "symmetry": "Au", "relative_intensity": 1, "raman_active": false, "kinetic_energy": "O 82%"}, {"frequency_cm-1": 177, "symmetry": "Ag", "relative_intensity": null, "raman_active": true, "kinetic_energy": "O 88%", "motion": "shifts H₂O groups"}, {"frequency_cm-1": 192, "symmetry": "Ag", "relative_intensity": null, "raman_active": true, "kinetic_energy": "O 91%"}, {"frequency_cm-1": 196, "symmetry": "Au", "relative_intensity": 3, "raman_active": false, "kinetic_energy": "O 63%, Mg 24%"}, {"frequency_cm-1": 201, "symmetry": "Au", "relative_intensity": 0, "raman_active": false, "kinetic_energy": "O 63%, Mg 24%", "motion": "shifts H₂O groups"}, {"frequency_cm-1": 209, "symmetry": "Au", "relative_intensity": 2, "raman_active": false, "kinetic_energy": "O 76%", "motion": "shifts H₂O groups"}, {"frequency_cm-1": 210, "symmetry": "Ag", "relative_intensity": null, "raman_active": true, "kinetic_energy": "O 86%", "motion": "shifts H₂O groups"}, {"frequency_cm-1": 221, "symmetry": "Au", "relative_intensity": 3, "raman_active": false, "kinetic_energy": "O 60%, Mg 26%"}, {"frequency_cm-1": 221, "symmetry": "Ag", "relative_intensity": null, "raman_active": true, "kinetic_energy": "O 88%", "motion": "shifts H₂O groups"}, {"frequency_cm-1": 237, "symmetry": "Au", "relative_intensity": 1, "raman_active": false, "kinetic_energy": "O 77%", "motion": "shifts H₂O groups"}, {"frequency_cm-1": 238, "symmetry": "Au", "relative_intensity": 2, "raman_active": false, "kinetic_energy": "O 78%", "motion": "shifts H₂O groups"}, {"frequency_cm-1": 238, "symmetry": "Ag", "relative_intensity": null, "raman_active": true, "kinetic_energy": "O 89%", "motion": "shifts H₂O groups"}, {"frequency_cm-1": 251, "symmetry": "Au", "relative_intensity": 2, "raman_active": false, "kinetic_energy": "O 74%, Mg 16%", "motion": "shifts H₂O groups"}, {"frequency_cm-1": 258, "symmetry": "Ag", "relative_intensity": null, "raman_active": true, "kinetic_energy": "O 84%", "motion": "shifts H₂O groups"}, {"frequency_cm-1": 265, "symmetry": "Au", "relative_intensity": 0, "raman_active": false, "kinetic_energy": "O 78%", "motion": "shifts H₂O groups"}, {"frequency_cm-1": 269, "symmetry": "Ag", "relative_intensity": null, "raman_active": true, "kinetic_energy": "O 83%", "motion": "shifts H₂O groups"}, {"frequency_cm-1": 273, "symmetry": "Au", "relative_intensity": 7, "raman_active": false, "kinetic_energy": "Mg 60%, O 30%"}, {"frequency_cm-1": 310, "symmetry": "Au", "relative_intensity": 3, "raman_active": false, "kinetic_energy": "Mg 61%, O 32%"}, {"frequency_cm-1": 323, "symmetry": "Ag", "relative_intensity": null, "raman_active": true, "kinetic_energy": "O 89%", "motion": "shifts H₂O groups"}, {"frequency_cm-1": 341, "symmetry": "Ag", "relative_intensity": null, "raman_active": true, "kinetic_energy": "O 92%", "motion": "shifts H₂O groups"}, {"frequency_cm-1": 353, "symmetry": "Ag", "relative_intensity": null, "raman_active": true, "kinetic_energy": "O 88%", "motion": "shifts H₂O groups"}, {"frequency_cm-1": 360, "symmetry": "Au", "relative_intensity": 0, "raman_active": false, "kinetic_energy": "O 88%"}, {"frequency_cm-1": 369, "symmetry": "Ag", "relative_intensity": null, "raman_active": true, "kinetic_energy": "O 87%"}, {"frequency_cm-1": 373, "symmetry": "Ag", "relative_intensity": null, "raman_active": true, "kinetic_energy": "O 92%"}, {"frequency_cm-1": 384, "symmetry": "Au", "relative_intensity": 0, "raman_active": false, "kinetic_energy": "O 86%"}, {"frequency_cm-1": 390, "symmetry": "Au", "relative_intensity": 0, "raman_active": false, "kinetic_energy": "O 70%, Cr 15%"}, {"frequency_cm-1": 392, "symmetry": "Ag", "relative_intensity": null, "raman_active": true, "kinetic_energy": "O 84%"}, {"frequency_cm-1": 392, "symmetry": "Au", "relative_intensity": 0, "raman_active": false, "kinetic_energy": "O 82%"}, {"frequency_cm-1": 393, "symmetry": "Ag", "relative_intensity": null, "raman_active": true, "kinetic_energy": "O 83%"}, {"frequency_cm-1": 408, "symmetry": "Ag", "relative_intensity": null, "raman_active": true, "kinetic_energy": "O 76%"}, {"frequency_cm-1": 415, "symmetry": "Au", "relative_intensity": 2, "raman_active": false, "kinetic_energy": "O 58%, H 16%"}, {"frequency_cm-1": 416, "symmetry": "Ag", "relative_intensity": null, "raman_active": true, "kinetic_energy": "O 76%"}, {"frequency_cm-1": 446, "symmetry": "Ag", "relative_intensity": null, "raman_active": true, "kinetic_energy": "H 81%, O 16%", "motion": "turns H₂O groups"}, {"frequency_cm-1": 447, "symmetry": "Au", "relative_intensity": 4, "raman_active": false, "kinetic_energy": "Mg 46%, O 41%"}, {"frequency_cm-1": 461, "symmetry": "Au", "relative_intensity": 5, "raman_active": false, "kinetic_energy": "Mg 36%, O 36%, H 27%"}, {"frequency_cm-1": 464, "symmetry": "Au", "relative_intensity": 3, "raman_active": false, "kinetic_energy": "Mg 45%, O 41%"}, {"frequency_cm-1": 469, "symmetry": "Au", "relative_intensity": 3, "raman_active": false, "kinetic_energy": "H 65%, O 23%", "motion": "turns H₂O groups"}, {"frequency_cm-1": 487, "symmetry": "Ag", "relative_intensity": null, "raman_active": true, "kinetic_energy": "H 86%", "motion": "turns H₂O groups"}, {"frequency_cm-1": 493, "symmetry": "Au", "relative_intensity": 11, "raman_active": false, "kinetic_energy": "H 69%, O 17%", "motion": "turns H₂O groups"}, {"frequency_cm-1": 499, "symmetry": "Au", "relative_intensity": 1, "raman_active": false, "kinetic_energy": "H 35%, O 34%, Mg 31%"}, {"frequency_cm-1": 522, "symmetry": "Au", "relative_intensity": 10, "raman_active": false, "kinetic_energy": "H 76%", "motion": "turns H₂O groups"}, {"frequency_cm-1": 527, "symmetry": "Au", "relative_intensity": 12, "raman_active": false, "kinetic_energy": "H 86%", "motion": "turns H₂O groups"}, {"frequency_cm-1": 528, "symmetry": "Ag", "relative_intensity": null, "raman_active": true, "kinetic_energy": "H 94%", "motion": "turns H₂O groups"}, {"frequency_cm-1": 540, "symmetry": "Au", "relative_intensity": 2, "raman_active": false, "kinetic_energy": "H 94%", "motion": "turns H₂O groups"}, {"frequency_cm-1": 564, "symmetry": "Ag", "relative_intensity": null, "raman_active": true, "kinetic_energy": "H 95%", "motion": "turns H₂O groups"}, {"frequency_cm-1": 589, "symmetry": "Au", "relative_intensity": 23, "raman_active": false, "kinetic_energy": "H 82%", "motion": "turns H₂O groups"}, {"frequency_cm-1": 591, "symmetry": "Ag", "relative_intensity": null, "raman_active": true, "kinetic_energy": "H 90%", "motion": "turns H₂O groups"}, {"frequency_cm-1": 613, "symmetry": "Ag", "relative_intensity": null, "raman_active": true, "kinetic_energy": "H 91%", "motion": "turns H₂O groups"}, {"frequency_cm-1": 613, "symmetry": "Au", "relative_intensity": 3, "raman_active": false, "kinetic_energy": "H 93%", "motion": "turns H₂O groups"}, {"frequency_cm-1": 642, "symmetry": "Ag", "relative_intensity": null, "raman_active": true, "kinetic_energy": "H 93%", "motion": "turns H₂O groups"}, {"frequency_cm-1": 650, "symmetry": "Au", "relative_intensity": 8, "raman_active": false, "kinetic_energy": "H 90%", "motion": "turns H₂O groups"}, {"frequency_cm-1": 652, "symmetry": "Ag", "relative_intensity": null, "raman_active": true, "kinetic_energy": "H 94%", "motion": "turns H₂O groups"}, {"frequency_cm-1": 663, "symmetry": "Ag", "relative_intensity": null, "raman_active": true, "kinetic_energy": "H 95%", "motion": "turns H₂O groups"}, {"frequency_cm-1": 669, "symmetry": "Au", "relative_intensity": 6, "raman_active": false, "kinetic_energy": "H 91%", "motion": "turns H₂O groups"}, {"frequency_cm-1": 677, "symmetry": "Au", "relative_intensity": 11, "raman_active": false, "kinetic_energy": "H 94%", "motion": "turns H₂O groups"}, {"frequency_cm-1": 691, "symmetry": "Au", "relative_intensity": 5, "raman_active": false, "kinetic_energy": "H 92%", "motion": "turns H₂O groups"}, {"frequency_cm-1": 692, "symmetry": "Ag", "relative_intensity": null, "raman_active": true, "kinetic_energy": "H 95%", "motion": "turns H₂O groups"}, {"frequency_cm-1": 720, "symmetry": "Ag", "relative_intensity": null, "raman_active": true, "kinetic_energy": "H 92%", "motion": "turns H₂O groups"}, {"frequency_cm-1": 740, "symmetry": "Au", "relative_intensity": 5, "raman_active": false, "kinetic_energy": "H 93%", "motion": "turns H₂O groups"}, {"frequency_cm-1": 744, "symmetry": "Ag", "relative_intensity": null, "raman_active": true, "kinetic_energy": "H 92%", "motion": "turns H₂O groups"}, {"frequency_cm-1": 753, "symmetry": "Au", "relative_intensity": 11, "raman_active": false, "kinetic_energy": "H 92%", "motion": "turns H₂O groups"}, {"frequency_cm-1": 781, "symmetry": "Ag", "relative_intensity": null, "raman_active": true, "kinetic_energy": "H 92%", "motion": "turns H₂O groups"}, {"frequency_cm-1": 820, "symmetry": "Ag", "relative_intensity": null, "raman_active": true, "kinetic_energy": "H 92%", "motion": "turns H₂O groups"}, {"frequency_cm-1": 821, "symmetry": "Au", "relative_intensity": 14, "raman_active": false, "kinetic_energy": "H 88%", "motion": "turns H₂O groups"}, {"frequency_cm-1": 838, "symmetry": "Ag", "relative_intensity": null, "raman_active": true, "kinetic_energy": "H 88%", "motion": "turns H₂O groups"}, {"frequency_cm-1": 855, "symmetry": "Au", "relative_intensity": 13, "raman_active": false, "kinetic_energy": "H 89%", "motion": "turns H₂O groups"}, {"frequency_cm-1": 903, "symmetry": "Au", "relative_intensity": 20, "raman_active": false, "kinetic_energy": "O 70%, Cr 23%", "motion": "stretches Cr–O"}, {"frequency_cm-1": 904, "symmetry": "Ag", "relative_intensity": null, "raman_active": true, "kinetic_energy": "O 63%, Cr 24%", "motion": "stretches Cr–O"}, {"frequency_cm-1": 929, "symmetry": "Ag", "relative_intensity": null, "raman_active": true, "kinetic_energy": "O 92%", "motion": "stretches Cr–O"}, {"frequency_cm-1": 932, "symmetry": "Au", "relative_intensity": 12, "raman_active": false, "kinetic_energy": "O 87%", "motion": "stretches Cr–O"}, {"frequency_cm-1": 938, "symmetry": "Au", "relative_intensity": 20, "raman_active": false, "kinetic_energy": "O 65%, Cr 30%", "motion": "stretches Cr–O"}, {"frequency_cm-1": 938, "symmetry": "Ag", "relative_intensity": null, "raman_active": true, "kinetic_energy": "O 65%, Cr 31%", "motion": "stretches Cr–O"}, {"frequency_cm-1": 944, "symmetry": "Au", "relative_intensity": 19, "raman_active": false, "kinetic_energy": "O 63%, Cr 30%", "motion": "stretches Cr–O"}, {"frequency_cm-1": 975, "symmetry": "Ag", "relative_intensity": null, "raman_active": true, "kinetic_energy": "O 66%, Cr 31%", "motion": "stretches Cr–O"}, {"frequency_cm-1": 1622, "symmetry": "Au", "relative_intensity": 11, "raman_active": false, "kinetic_energy": "H 93%", "motion": "bends H₂O groups"}, {"frequency_cm-1": 1631, "symmetry": "Ag", "relative_intensity": null, "raman_active": true, "kinetic_energy": "H 93%", "motion": "bends H₂O groups"}, {"frequency_cm-1": 1632, "symmetry": "Ag", "relative_intensity": null, "raman_active": true, "kinetic_energy": "H 93%", "motion": "bends H₂O groups"}, {"frequency_cm-1": 1632, "symmetry": "Au", "relative_intensity": 3, "raman_active": false, "kinetic_energy": "H 93%", "motion": "bends H₂O groups"}, {"frequency_cm-1": 1638, "symmetry": "Au", "relative_intensity": 0, "raman_active": false, "kinetic_energy": "H 94%", "motion": "bends H₂O groups"}, {"frequency_cm-1": 1641, "symmetry": "Ag", "relative_intensity": null, "raman_active": true, "kinetic_energy": "H 94%", "motion": "bends H₂O groups"}, {"frequency_cm-1": 1650, "symmetry": "Ag", "relative_intensity": null, "raman_active": true, "kinetic_energy": "H 93%", "motion": "bends H₂O groups"}, {"frequency_cm-1": 1653, "symmetry": "Au", "relative_intensity": 4, "raman_active": false, "kinetic_energy": "H 94%", "motion": "bends H₂O groups"}, {"frequency_cm-1": 1668, "symmetry": "Ag", "relative_intensity": null, "raman_active": true, "kinetic_energy": "H 93%", "motion": "bends H₂O groups"}, {"frequency_cm-1": 1673, "symmetry": "Au", "relative_intensity": 5, "raman_active": false, "kinetic_energy": "H 94%", "motion": "bends H₂O groups"}, {"frequency_cm-1": 3378, "symmetry": "Ag", "relative_intensity": null, "raman_active": true, "kinetic_energy": "H 95%", "motion": "stretches O–H"}, {"frequency_cm-1": 3379, "symmetry": "Au", "relative_intensity": 32, "raman_active": false, "kinetic_energy": "H 95%", "motion": "stretches O–H"}, {"frequency_cm-1": 3393, "symmetry": "Ag", "relative_intensity": null, "raman_active": true, "kinetic_energy": "H 93%", "motion": "stretches O–H antisymmetrically"}, {"frequency_cm-1": 3396, "symmetry": "Au", "relative_intensity": 99, "raman_active": false, "kinetic_energy": "H 93%", "motion": "stretches O–H"}, {"frequency_cm-1": 3399, "symmetry": "Ag", "relative_intensity": null, "raman_active": true, "kinetic_energy": "H 95%", "motion": "stretches O–H"}, {"frequency_cm-1": 3404, "symmetry": "Au", "relative_intensity": 51, "raman_active": false, "kinetic_energy": "H 95%", "motion": "stretches O–H"}, {"frequency_cm-1": 3412, "symmetry": "Au", "relative_intensity": 62, "raman_active": false, "kinetic_energy": "H 94%", "motion": "stretches O–H"}, {"frequency_cm-1": 3420, "symmetry": "Ag", "relative_intensity": null, "raman_active": true, "kinetic_energy": "H 94%", "motion": "stretches O–H"}, {"frequency_cm-1": 3426, "symmetry": "Ag", "relative_intensity": null, "raman_active": true, "kinetic_energy": "H 94%", "motion": "stretches O–H"}, {"frequency_cm-1": 3429, "symmetry": "Au", "relative_intensity": 37, "raman_active": false, "kinetic_energy": "H 93%", "motion": "stretches O–H"}, {"frequency_cm-1": 3434, "symmetry": "Ag", "relative_intensity": null, "raman_active": true, "kinetic_energy": "H 95%", "motion": "stretches O–H"}, {"frequency_cm-1": 3439, "symmetry": "Au", "relative_intensity": 100, "raman_active": false, "kinetic_energy": "H 95%", "motion": "stretches O–H"}, {"frequency_cm-1": 3494, "symmetry": "Ag", "relative_intensity": null, "raman_active": true, "kinetic_energy": "H 95%", "motion": "stretches O–H"}, {"frequency_cm-1": 3502, "symmetry": "Au", "relative_intensity": 51, "raman_active": false, "kinetic_energy": "H 95%", "motion": "stretches O–H"}, {"frequency_cm-1": 3528, "symmetry": "Au", "relative_intensity": 35, "raman_active": false, "kinetic_energy": "H 93%", "motion": "stretches O–H"}, {"frequency_cm-1": 3530, "symmetry": "Ag", "relative_intensity": null, "raman_active": true, "kinetic_energy": "H 94%", "motion": "stretches O–H"}, {"frequency_cm-1": 3643, "symmetry": "Ag", "relative_intensity": null, "raman_active": true, "kinetic_energy": "H 94%", "motion": "stretches O–H"}, {"frequency_cm-1": 3644, "symmetry": "Au", "relative_intensity": 21, "raman_active": false, "kinetic_energy": "H 94%", "motion": "stretches O–H"}, {"frequency_cm-1": 3660, "symmetry": "Au", "relative_intensity": 26, "raman_active": false, "kinetic_energy": "H 94%", "motion": "stretches O–H"}, {"frequency_cm-1": 3666, "symmetry": "Ag", "relative_intensity": null, "raman_active": true, "kinetic_energy": "H 94%", "motion": "stretches O–H"}]}, "ground_state": {"method": "r²SCAN+rVV10", "program": "dft", "energy_above_hull_meV_per_atom": 0, "magnetic_order": "none"}, "notes_on_the_results": {"notes": ["The second strongest line, at 3396 cm⁻¹, is 99% as strong as the strongest, so a small error could make them change places.", "The Born charges, as means over directions and each element's atoms, are 2.30 for Mg, 2.87 for Cr, −1.24 for O and 0.60 for H. A line's dipole needn't follow from the mean Born charges, since their principal values run from 1.73 to 2.96 for Mg, from −2.82 to −0.51 for O and from 0.17 to 1.41 for H."]}, "run_times": {"this_property": ["r²SCAN+rVV10 finite-difference Γ-point phonons with their ground state (42 atoms, 32 k-points): 18 min on 16 vCPUs (Intel Xeon).", "r²SCAN DFPT permittivity and Born charges with their ground state (42 atoms, 32 k-points, further k-points of its own for the field's response): 23 s on 16 vCPUs (Intel Xeon).", "Together these used 4.9 vCPU-hours."]}}